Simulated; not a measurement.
{"formula": "Hf3O3N2", "space_group": "Cm", "property": "point defect", "of": {"defect": "O on N's site", "site": ["N", "2a", 0.1591, 0, 0.5114]}, "method": {"name": "r²SCAN supercell at one k-point, searched from several starting structures in PBEsol, relaxed in VASP, given its energies by single points in our DFT code, corrected for its size, and set against HSE06's band edges", "program": "VASP 6.6.1 for the supercells' structures, with our DFT code for their energies, our DFT code for the band edges and the permittivity, and pydefect 0.10.1 for the correction", "known_error": "This sort of defect wasn't checked systematically, but donors' levels deeper than 0.1 eV were 0.4 eV from measured ones on average, and anion vacancies' 0.6 eV; formation energies were 0.5 eV off for Schottky and Frenkel pairs, nearly all in halides, and a like calculation of neutral oxygen vacancies was 0.8 eV off. All those tests but the oxygen vacancies' had VASP's energies for the supercells, and not our DFT code's. The cells weren't relaxed again in our DFT code, which would usually change the energies only slightly."}, "notes": ["The remaining notes are on the crystal's structure and ground state.", "The gap in r²SCAN is typically 20 to 30% too narrow, by our tests."], "caution": "Some of these results are doubtful; see the notes after them.", "values": {"host_band_gap_eV": 4.43, "stable_charges": [1, 0], "further_charges_may_be_stable": true, "transition_levels": [{"charges": "+1/0", "above_valence_band_eV": null, "below_conduction_band_eV": null}], "formation_energy_with_fermi_level_at_valence_band_top_eV": {"+1": -2.56, "0": null}, "formation_energy_with_fermi_level_in_mid_gap_eV": -0.35, "growth_for_these_energies": {"favours_the_defect": "most", "chemical_potentials_from_elements_at_0_K_eV": {"O": -4.68, "N": -1.79}, "in_equilibrium_with": ["solid HfO₂ from the Materials Project", "solid HfN from OQMD"]}, "opposite_growth": {"chemical_potentials_from_elements_at_0_K_eV": {"O": -4.17, "N": -1.03}, "in_equilibrium_with": ["N₂ gas at 1000 K and 1 bar", "solid Hf₂ON₂ from the Materials Project"], "adds_to_formation_energy_eV": 0.25}, "unpaired_electrons": {"+1": 0, "0": 1}}, "structure": {"cell": {"a": 10.465, "b": 4.037, "c": 10.541, "beta": 90.37}, "sites": [["Hf", "2a", 0, 0, 0], ["Hf", "2a", 0.0023, 0, 0.378], ["Hf", "2a", 0.0527, 0, 0.6809], ["Hf", "2a", 0.6686, 0, 0.1891], ["Hf", "2a", 0.7135, 0, 0.5004], ["Hf", "2a", 0.7164, 0, 0.8716], ["O", "2a", 0.1076, 0, 0.1846], ["O", "2a", 0.1689, 0, 0.866], ["O", "2a", 0.8147, 0, 0.3211], ["O", "2a", 0.8191, 0, 0.0563], ["O", "2a", 0.9043, 0, 0.5531], ["O", "2a", 0.9083, 0, 0.8248], ["N", "2a", 0.1591, 0, 0.5114], ["N", "2a", 0.5565, 0, 0.3553], ["N", "2a", 0.5621, 0, 0.0102], ["N", "2a", 0.6225, 0, 0.6931]], "relaxed_in": "r²SCAN", "starting_structure": "a calculated one from the Alexandria database"}, "ground_state": {"method": "r²SCAN", "program": "our DFT code", "energy_above_hull_meV_per_atom": 20, "magnetic_order": "none"}, "notes_on_the_results": {"notes": ["Charges from +1 to −1 were calculated, in a supercell of 80 atoms whose images lie 10.5 Å apart. There, at one mean-value k-point, away from Γ, VASP relaxed ten defect structures with PBEsol, and then, with r²SCAN, the best at each charge that the defect held. A relaxation stops, often at its first step in the second functional, once it is predicted to gain under 4 meV more in the first or 8 meV in the second, and that gain is counted. One that runs out of steps may have up to 50 meV left. The size correction (after Kumagai and Oba) uses a static permittivity of 12 to 22 by axis. Of three sites it is on the one that is lowest at a charge of +1, by 0.20 and 0.20 eV in PBEsol. Its other charges were started only there, and on another site its levels may differ. Of the four sites that N has, only three were calculated.", "Aligned by the mean electrostatic potential, HSE06's valence-band top lies 0.47 eV below r²SCAN's, and its conduction-band bottom 0.34 eV above r²SCAN's, whose gap is 3.62 eV with the supercell's settings. These values leave out spin–orbit coupling, which narrows the ground state's gap by 0.03 eV. Unless it is said below, a deep level stays put while those edges move, so its depth changes by that edge's shift.", "The formation energies and levels are from single points in our DFT code with r²SCAN, at the same k-point, on the structures that VASP relaxed: the perfect cell's and the defect's at a charge of +1, and also as the trapped electron distorts it. The elements' energies are our DFT code's too, as the chemical potentials are. The structures, the spins, the orbitals that decide which states count and the relaxation that follows a capture are VASP's. So are r²SCAN's own gap and band edges above.", "It isn't known whether the defect can turn negative.", "At a charge of +1, it has 4 Hf at 2.15 to 2.21 Å, where N had 4 Hf at 2.10 to 2.15 Å. At a charge of 0 the defect has the localised electron. 27% of its orbital is on one Hf, with 44% in all on five more Hf nearby. The first Hf's 3 bonds to O, of 2.04 to 2.27 Å, lengthen by 0.04 Å, and its 3 bonds to N, of 2.13 to 2.19 Å, lengthen by between 0.01 and 0.04 Å.", "These energies put the crystal 1 meV per atom above its competing phases of other formulas, which is within the functional's error, so it is taken as level with them, which narrows the chemical potentials' range or fixes them.", "The following capture's numbers are only for information, and aren't settled, since the energy of one of its two charges isn't. At a charge of 0 the defect can capture a hole from the valence-band top, which frees 4.21 eV. The atoms then move, by 1.8 amu^½ Å in mass-weighted distance, and give 0.68 eV to phonons, so the emission peaks at 3.53 eV. Of that relaxation, 0.24 eV is the correction for the cell's size, mostly for the ions' polarisation beyond it. The motion and its forces are only those within the cell. By the forces that set off that motion, the phonons' mean energy is 68 meV, and so the Huang–Rhys factor is 10. That makes the band 0.51 eV wide at half its height in the cold, and 0.55 eV at 300 K. The two states' parabolas cross 4.6 eV up, which is the classical barrier to capture without light. Any error in HSE06's gap passes into these energies.", "At a charge of −1 the extra electrons spread widely from each of the search's usual starting structures that settled in PBEsol, whose conduction band lies too low. A DX centre isn't ruled out.", "At a charge of 0 the electron is loosely trapped. In our tests such ones came out up to 1.1 eV deeper than in HSE06, so that charge's energy and levels aren't settled.", "These numbers aren't settled, and are only for information. With the Fermi level at the valence-band top, the formation energy came out at 1.65 eV at a charge of 0. A localised carrier's energy is from an orbital of the distorted cell without it, and moves with its band edge from r²SCAN to HSE06. Counted from the valence-band top, the runs put the level (+1/0) at 4.21 eV.", "N₂ and O₂ are taken as no richer than at 1000 K and 1 bar, and all else is at 0 K. With the Fermi level less than 2.56 eV above the valence-band top its energy is below zero, so it would form until it had pushed the Fermi level back.", "Only the nearest neighbours are listed, so longer bonds may be left out. HSE06 often makes so wide a gap too narrow, by a few tenths of an eV or, in the widest, by over 2 eV, so levels may lie further from one edge or both than is given, and one just inside the true gap may be missed. The edges' error also passes into the formation energies of charged states, and of those with a shallow or localised carrier.", "The remaining notes are on the crystal's structure and ground state.", "The crystal lies 20 meV per atom above another structure of this formula, one from our own calculations in space group Cmc2_1."]}, "run_times": {"this_property": ["Our DFT code, r²SCAN single point, 4 runs: from 20 s (16 atoms, 48 k-points) to 3.0 min (80 atoms, 1 k-point) on 4 vCPUs, summing to 6.8 min.", "Our DFT code, HSE06 single point with band energies (16 atoms, 24 k-points, bands at 3 k-points): 87 s on 16 vCPUs (AMD EPYC).", "Our DFT code, r²SCAN single point with band energies, 2 runs (16 atoms, 98 k-points): 25 s (bands at 4 k-points) and 76 s (bands at 15 k-points) on 4 vCPUs.", "Our DFT code, r²SCAN DFPT Γ-point phonons, permittivity and Born charges with their ground state (16 atoms, 48 k-points, further k-points of its own for the field's response): 89 s on 16 vCPUs (AMD EPYC).", "pydefect, finite-size charge corrections, 14 runs: 2 to 3 s each on 4 vCPUs, summing to 32 s.", "Its runs, timed or not, include those on the perfect crystal, and any on an element, but not those behind its hull of competing phases."]}}